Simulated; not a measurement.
{"formula": "Sc3Pt4Al7", "space_group": "C2/m", "property": "orbital make-up of the electronic states", "method": {"name": "r²SCAN, with Löwdin's projections of the states", "program": "our DFT code", "known_error": "In our tests on 61 crystals, our DFT code and VASP agreed within 0.05 eV on a centre and 1 point on a share nine times in ten, but another choice of orbitals often changes a share by 10 to 60% of itself, and typically moves a centre by 0.1 eV, or by 0.3 for an early metal's d and 0.7 for a metal's p."}, "notes": ["Our DFT code projects the states on free atoms' orbitals, made orthogonal by Löwdin's method, and our own script averages over energy, so counts and shares are approximate.", "A shell's centre is the mean energy of the middle 80% of its filled states, over all its element's atoms, and its marks are the means around their 10% and 90% points. Its count includes its share of the bonds, so a formally empty shell has one too.", "Energies are from the Fermi level, and states are counted down to −12 eV, or −17 for Sc 3d and Al 3p. A shell may have gaps between its marks, so its centre is a mean and needn't be a level. Weight in a distant band can pull a mark far out, and the centre too.", "Densities of states are of both spins, and are converged to about 5%, except beside narrow peaks and in dips. Those at the Fermi level are averaged over about 0.1 eV, so beside a steep edge they take in its tail.", "The rest of the states lies in shells that aren't named, such as most elements' outer s, or in no orbital, as between the atoms. Most metals' empty p shells aren't projected on, so their neighbours' counts and shares take in part of that weight.", "The d shell of Sc is wide enough to take in part of the neighbours' states, so its weight in the filled states and at the Fermi level can be too high.", "These states are calculated without spin–orbit coupling, which would split Pt 5d."], "values": {"filled_shells": {"Sc 3d": {"electrons_per_atom": 1.8, "centre_eV": -2.09, "lower_mark_eV": -5.8, "upper_mark_eV": -0.2}, "Pt 5d": {"electrons_per_atom": 9.0, "centre_eV": -4.2, "lower_mark_eV": -5.6, "upper_mark_eV": -2.5}, "Al 3p": {"electrons_per_atom": 2.3, "centre_eV": -3.71, "lower_mark_eV": -7.6, "upper_mark_eV": -0.6}}, "states_at_the_fermi_level_per_eV_per_atom": 0.44, "mean_states_per_eV_per_atom_in_ranges_from_the_fermi_level": {"−1.5 to 0 eV": 0.47, "−0.3 to 0 eV": 0.54, "0 to 0.3 eV": 0.4, "0 to 1.5 eV": 0.44}, "shares_at_the_fermi_level_percent": {"Sc 3d": 39, "Al 3p": 35, "Pt 5d": 12, "the rest": 14}, "states_at_the_fermi_level_per_eV_per_atom_of_its_element": {"Sc 3d": 0.8, "Pt 5d": 0.18, "Al 3p": 0.31}}, "structure": {"cell": {"a": 15.106, "b": 4.187, "c": 9.248, "beta": 125.61}, "sites": [["Sc", "2a", 0, 0, 0], ["Sc", "4i", 0.3037, 0, 0.2995], ["Pt", "4i", 0.113, 0, 0.8372], ["Pt", "4i", 0.337, 0, 0.7228], ["Al", "2c", 0, 0, 0.5], ["Al", "4i", 0.1534, 0, 0.4191], ["Al", "4i", 0.3162, 0, 0.9733], ["Al", "4i", 0.494, 0, 0.6991]], "relaxed_in": "r²SCAN", "starting_structure": "a calculated one from the Alexandria database"}, "ground_state": {"method": "r²SCAN", "program": "our DFT code", "energy_above_hull_meV_per_atom": 56, "magnetic_order": "none"}, "notes_on_the_results": {"notes": ["Within 1.5 eV of the Fermi level the density of states, per eV and atom and averaged over about 0.1 eV, is highest (0.58) at −0.25 eV. Within 1.5 eV of the Fermi level it is lowest (0.35) at the upper end of that range."]}, "run_times": {"this_property": ["Our DFT code, r²SCAN single point with density of states (14 atoms, 9×9×9 k-mesh, 17×17×17 k-mesh for the density of states): 2.2 min on 16 vCPUs (AMD EPYC)."]}}